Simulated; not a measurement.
{"material": "amorphous Nb₇₀Si₂₂Ta₈ oxide", "nominal_atomic_percent": {"Nb": 20.65, "O": 70.5, "Si": 6.49, "Ta": 2.36}, "how_its_cells_were_made": "The learned potential PET-MAD-S 1.6 cooled 6 melts of about 100 atoms (starting temperature 3400 to 4000 K) at 75 to 89 K/ps, with its pressure corrected to DFT's, to 45% of their starting temperature, and then to 300 K in a few ps. VASP, in r²SCAN+rVV10 without spin, then relaxed each glass's atoms and volume at 0 K. Springs kept the hot anions from pairing. So fast a quench leaves more disorder than a real glass has, and the composition may really crystallise or unmix.", "cell": "Number 3 of 6. One cell's values scatter about the glass's.", "atoms_in_the_cell": {"Nb": 20, "O": 69, "Si": 7, "Ta": 2}, "structure": {"method": "A learned potential's quench, last relaxed in r²SCAN+rVV10 by our DFT code.", "cubic_cell_side_angstrom": 11.21, "positions_angstrom": {"Nb": [[7.09, 0.54, 8.35], [10.47, 6.34, 4.11], [8.97, 2.3, 10.76], [10.56, 10.02, 4.52], [5.57, 0.79, 3.54], [0.17, 4.34, 9.99], [4.23, 1.36, 10.22], [2.32, 4.69, 4.43], [6.3, 3.62, 1.29], [1.62, 1.65, 5.65], [2.23, 9.06, 7.33], [8.97, 0.89, 2.32], [5.95, 8.44, 7.21], [4.6, 2.22, 6.54], [4.77, 6.16, 2.36], [0.19, 3.21, 2.45], [1.89, 9.25, 10.99], [10.16, 7.4, 0.51], [0.7, 0.91, 9.02], [3.71, 4.95, 11.02]], "O": [[0.92, 3.07, 4.6], [1.95, 4.61, 10.96], [1.23, 7.5, 7.03], [3.66, 6.57, 0.85], [8.22, 6.57, 10.38], [7.73, 9.01, 3.23], [0.52, 5.34, 8.44], [9.99, 10.47, 2.85], [4.33, 4.32, 1.61], [1.18, 1.51, 2.14], [6.28, 7.27, 2.06], [5.29, 6.63, 7.29], [3.23, 3.0, 5.34], [5.9, 5.4, 0.11], [8.93, 9.62, 5.41], [9.96, 7.13, 2.33], [9.72, 3.63, 9.54], [4.95, 4.0, 7.1], [7.83, 4.06, 11.14], [5.46, 11.09, 10.29], [4.74, 3.11, 10.7], [7.46, 1.76, 9.92], [7.61, 8.01, 8.0], [0.68, 0.14, 4.95], [5.48, 1.98, 2.14], [10.16, 1.11, 9.4], [8.74, 7.05, 4.71], [7.36, 0.41, 3.28], [6.13, 8.55, 10.14], [6.67, 5.01, 8.85], [6.51, 8.31, 5.43], [1.15, 10.51, 7.75], [0.69, 8.17, 0.74], [8.31, 8.58, 0.7], [1.09, 10.85, 10.53], [10.75, 5.77, 11.15], [4.05, 5.36, 9.2], [1.99, 8.56, 9.34], [3.26, 0.87, 6.45], [4.01, 5.43, 3.97], [5.76, 1.74, 5.15], [1.22, 6.16, 4.04], [2.61, 9.34, 5.32], [6.24, 10.3, 7.38], [10.34, 4.68, 3.28], [10.66, 3.25, 0.73], [2.01, 5.11, 6.29], [9.97, 2.02, 3.3], [0.01, 8.39, 4.35], [9.52, 0.67, 0.55], [4.04, 8.96, 7.64], [3.33, 0.92, 0.65], [10.69, 5.86, 6.0], [5.11, 10.15, 3.94], [1.78, 4.17, 2.56], [0.77, 1.9, 7.22], [8.04, 1.24, 7.11], [3.82, 7.87, 3.08], [6.52, 4.73, 2.65], [5.29, 1.58, 8.26], [2.85, 1.09, 9.14], [1.0, 2.63, 9.76], [3.42, 0.64, 3.36], [8.11, 10.38, 9.33], [7.89, 2.31, 1.42], [2.19, 10.16, 2.1], [6.08, 9.78, 1.27], [3.79, 9.33, 0.06], [10.0, 8.44, 10.03]], "Si": [[5.34, 9.64, 11.02], [7.21, 5.35, 10.33], [7.12, 8.62, 1.82], [7.97, 8.45, 4.72], [5.24, 5.24, 8.09], [2.47, 0.6, 2.0], [0.78, 5.93, 6.94]], "Ta": [[8.14, 8.57, 9.75], [3.35, 9.54, 3.64]]}}, "density": {"method": "The volume that VASP's r²SCAN+rVV10 gave after the learned potential's quench.", "known_error": "It was 4% from the measured density (root mean square) in 45 oxide glasses and dense films.", "g_per_cm3": 4.15}, "thermal_conductivity": {"method": "Calculated by the harmonic theory of Allen and Feldman, in r²SCAN+rVV10 without spin, by our plane-wave PAW DFT code. That relaxed the cell's atoms again at its volume, to 0.003 eV/Å, and found its force constants by perturbation theory, at 500 eV and Γ. They were interpolated to 4×4×4 wavevectors, with the long-ranged forces of the Born charges. A mode's diffusivity sums its couplings to the others by the heat flux, and we gave that sum's delta function a Gaussian's standard deviation of 1.2 meV, which is four spacings of the lower half of the modes. The modes have Bose–Einstein statistics, and the structure is frozen at every temperature. Anharmonicity, the long free paths of sound waves, any electrons' heat and a film's interfaces are left out.", "known_error": "It usually reads low, and it failed its check on films. For about 55 bulk oxide glasses at room temperature, it gave a median 0.8 of the measured value, and 0.65 to 1.1 for eight in ten. About a quarter of those were measured as diffusivities, which we multiplied by our own heat capacities. For 19 oxide and nitride films the median was 0.8 too, but that range was 0.5 to 1.6, and it predicted the changes between one laboratory's films no better than assuming none. In–Zn and In–Ga–Zn oxides read 0.45 to 0.75, and no oxide of Hf or Zr could be checked. Other temperatures are nearly unchecked, and the cold values can be much lower still, as Si₃N₄'s was at 100 K.", "at_300_k_w_per_m_k": 0.709, "along_x_y_and_z_at_300_k_w_per_m_k": [0.648, 0.79, 0.689], "by_temperature_w_per_m_k": {"100 K": 0.377, "150 K": 0.504, "200 K": 0.593, "250 K": 0.659, "300 K": 0.709, "400 K": 0.778, "500 K": 0.819, "600 K": 0.846}}, "dielectric_response": {"method": "Perturbation theory in r²SCAN+rVV10 by our DFT code, on a shifted 2×2×2 mesh, with the ions' part from the harmonic modes at Γ. One soft mode can dominate that part in a cell.", "known_error": "These weren't themselves checked against measurements. In 356 oxide cells both constants were a median 2% above those of a method in VASP, whose static constant erred by about 25% against measured oxides. That one was 1.6 to 1.8 times too high for five of nine films with much La or Zr, and only 0.4 to 0.6 of the four highest measured constants, those of Nb₂O₅, SrTa₂O₆, LaLuO₃ and a bismuth borate.", "electronic_dielectric_constant": 3.94, "static_dielectric_constant": 15.5, "mean_born_charges_e": {"Nb": 5.96, "O": -2.29, "Si": 3.95, "Ta": 5.54}}, "run_times": ["r²SCAN+rVV10 relaxation, perturbation theory with a field and Allen–Feldman sums in our DFT code (98 atoms): 451 s on 16 vCPUs (AMD EPYC)."]}